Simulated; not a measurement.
{"formula": "CuZrF6·4H2O", "space_group": "P2_1/c", "property": "vacancy", "of": {"defect": "Cu vacancy", "charge": 0}, "method": {"name": "r²SCAN+rVV10 supercell, relaxed in a fixed cell", "program": "dft", "known_error": "In 25 pure metals the vacancy's energy was 0.3 eV from the measured one on average and up to 1.1 eV off, and five vacancies other than O's in compounds with a gap were 0.2 to 1.1 eV too low; no alloy or metallic compound was checked, and of magnetic compounds only two oxides, whose O vacancies were 0.3 and 0.9 eV too high."}, "notes": ["It is in a ferromagnetic supercell of 120 atoms that repeats every 10.3 Å.", "In the compound the chemical potential of Cu is at most its element's, and wherever it is lower, the vacancy costs less by as much.", "Only the neutral defect was calculated, though in a crystal with a gap a charged one may cost less.", "The remaining notes are on the crystal's structure and ground state.", "Without a U, the gap in r²SCAN+rVV10 of a compound with moments on an open d shell can be several times too narrow.", "r²SCAN+rVV10 can choose the wrong magnetic order, or give one to a crystal that really has none."], "caution": "Some of these results are doubtful; see the notes after them.", "structure": {"cell": {"a": 5.457, "b": 9.867, "c": 7.473, "beta": 104.26}, "sites": [["Cu", "2a", 0, 0, 0], ["Zr", "2d", 0.5, 0, 0.5], ["O", "4e", 0.1179, 0.1596, 0.8887], ["O", "4e", 0.2491, 0.6214, 0.4302], ["H", "4e", 0.2139, 0.22, 0.9843], ["H", "4e", 0.2214, 0.1485, 0.7995], ["H", "4e", 0.2252, 0.6322, 0.2968], ["H", "4e", 0.238, 0.7125, 0.4796], ["F", "4e", 0.2574, 0.0617, 0.2704], ["F", "4e", 0.2375, 0.6245, 0.0626], ["F", "4e", 0.3825, 0.1553, 0.6363]], "relaxed_in": "r²SCAN+rVV10", "starting_structure": "a calculated one from the Materials Project"}, "values": {"formation_energy_with_its_atom_put_in_its_element_eV": 3.02, "the_same_with_no_atom_moved_eV": 5.64, "element_as": "fcc Cu (space group Fm-3m)", "change_of_net_moment_muB": 1.0}, "ground_state": {"method": "r²SCAN+rVV10", "program": "dft", "energy_above_hull_meV_per_atom": 8, "magnetic_order": "ferromagnetic", "kind_of_order_is_decided_in_this_method": false}, "notes_on_the_results": {"notes": ["Relaxing moves the nearest atoms: 4 O by between 0.24 Å inwards and 0.68 Å outwards; 2 F by 0.02 to 0.29 Å outwards. That counts only the distance from the site, and the whole move is up to 1.87 Å. The distances that shorten by 0.4 Å or more, to under 3.6 Å, are 1 O–Zr from 4.18 to 2.35 Å, 1 H–Zr from 5.10 to 2.86 Å, 1 H–Zr from 4.28 to 2.88 Å, 2 H–O from 2.96 to 1.55 Å, 1 H–O from 3.21 to 1.71 Å, 1 H–O from 3.05 to 1.71 Å and 64 more, which may include new bonds. Further out, 6 H and 1 F move by 0.7 to 2.4 Å.", "The crystal's gap in r²SCAN+rVV10 is 1.66 eV, and the vacancy leaves 5.0 empty states in it, about 0.9 eV above the valence band, and 2.0 holes in the valence band or near it. Electrons or holes crowd the band of so small a cell, and an estimate of that, 0.97 eV, has been taken off the energy. Even so, the vacancy's energy can lie 0.5 eV from a lone one's.", "Many real oxides, nitrides and halides trap a hole on one or two anions beside a cation's vacancy, and a functional without exact exchange tends to spread it. So such a vacancy's empty levels may lie much deeper in the gap, and nothing here shows that it is a shallow acceptor.", "A learned potential (PET-OMat) gave DFT its first guess. It also pushed the atoms around this vacancy to look for other minima, and the lowest that it reached in that way led DFT to the form that counts. Such a search can miss a still lower one. Four further starting structures for DFT had a new bond between two of the vacancy's anions. Those gave no clearly lower form. Also relaxed: the same site from its first guess, 0.35 eV higher (its largest move is H's 1.34 Å); the same site from a starting structure with bonded anions, 0.42 eV higher (its largest move is H's 1.35 Å); the same site from a starting structure with bonded anions, 0.47 eV higher (its largest move is H's 1.46 Å); the same site from the undistorted crystal, 0.59 eV higher; the same site from a starting structure with bonded anions, 0.91 eV higher; the same site from a starting structure with bonded anions, 1.11 eV higher.", "The remaining notes are on the crystal's structure and ground state.", "The magnetic order is undecided, since the lowest states are too close to rank with confidence.", "The gap depends on the order: in r²SCAN+rVV10 and on the same k-points, another state, with opposed spins and no net moment, has a gap that is 0.08 eV wider."]}, "run_times": {"this_property": ["The learned potential PET-OMat, relaxations of a supercell with a vacancy (119 atoms, 1 defect position): 8.8 min on 16 vCPUs (AMD EPYC).", "r²SCAN+rVV10 relaxation in a fixed cell, 9 runs (8 k-points, spin-polarised): from 54 s (119 atoms, 2 steps) to 5.0 min (119 atoms, 13 steps) on 16 vCPUs (AMD EPYC), summing to 23 min.", "r²SCAN+rVV10 single point, 12 runs (spin-polarised): from 10 s (40 atoms, 24 k-points) to 94 s (119 atoms, 18 k-points) on 16 vCPUs (AMD EPYC), summing to 9.3 min.", "Together these used 11 vCPU-hours.", "Its runs, timed or not, include those on the perfect crystal, but not any shared ones behind its element's energy."]}}